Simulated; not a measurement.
{"formula": "Rb3TlPu2O9", "space_group": "P-3m1", "property": "relaxed structure and formation energy", "method": {"name": "r²SCAN", "program": "dft", "known_error": "On compounds of Pa to Cm in our tests, with or without rVV10, it missed over 50 measured formation enthalpies by 0.07 to 0.08 eV per atom and 147 volumes by 2.2% on average."}, "notes": ["A learned potential took the relaxation's first steps, and DFT finished it. No distortion of lower symmetry was looked for, except any that an order of spins or orbitals brings, so the crystal may be unstable against one.", "The values with spin–orbit coupling rest on a further run, with no atom moved and the spins started along c. All the others leave it out. With Pa to Cm we haven't tested the coupling's effect on the formation energy against measurement, and it can differ much between functionals and between programs.", "The hull is built from a list of measured and predicted phases of these elements, in the same method. Most of those were relaxed by a learned potential and then loosely by DFT, which in a few left the potential's cell as it was.", "In our tests the cohesive energies of Th to Cm missed by up to 1 eV per atom.", "Without spin–orbit coupling, which lowers free atoms of Tl, Pb, Bi and Po, the cohesive energy is too high.", "The density takes Pu's mass number as 244.", "A label such as Rb1 counts that element's sites, in the structure's order.", "The formation energy is relative to bcc Rb, hcp Tl, distorted δ-Pu (not its usual form, antiferromagnetic in r²SCAN, unlike the real metal) and O₂ molecules.", "Our list of phases has no other structure of this formula, so none was compared.", "A partly filled 5f shell has several states in r²SCAN, and a calculation can end in one that is up to 0.1 eV per atom above the lowest, with another gap and another ranking of the magnetic orders.", "The moments on plutonium are the spins alone, without the orbital moment, which opposes the spin and is usually as large or larger. The real moments on plutonium, and their order, may be quite different, or they may vanish.", "Plutonium has no stable isotope, so this crystal is radioactive.", "With spin–orbit coupling a gap in r²SCAN is usually too narrow, so it needn't be nearer the real one than the gap without.", "r²SCAN can choose the wrong magnetic order, or give one to a crystal that really has none."], "caution": "Some of these results are doubtful; see the notes after them.", "structure": {"cell": {"a": 6.191, "c": 7.788}, "sites": [["Rb", "1a", 0, 0, 0], ["Rb", "2d", "1/3", "2/3", 0.3474], ["Tl", "1b", 0, 0, 0.5], ["Pu", "2d", "1/3", "2/3", 0.8506], ["O", "3e", 0.5, 0, 0], ["O", "6i", 0.1874, 0.8126, 0.7074]], "relaxed_in": "r²SCAN", "before_relaxation": {"source": "a calculated one from the Alexandria database", "space_group": "P-3m1", "cell": {"a": 6.278, "c": 7.915}, "sites": [["Rb", "1a", 0, 0, 0], ["Rb", "2d", "1/3", "2/3", 0.3461], ["Tl", "1b", 0, 0, 0.5], ["Pu", "2d", "1/3", "2/3", 0.8529], ["O", "3e", 0.5, 0, 0], ["O", "6i", 0.1883, 0.8117, 0.7098]]}}, "values": {"formation_energy_eV_per_atom": -2.15, "energy_above_hull_meV_per_atom": 87, "cohesive_energy_eV_per_atom": 4.57, "band_gap_eV": 0.91, "gap_is_direct": true, "least_direct_gap_eV": 0.91, "density_g_per_cm3": 7.02, "volume_Å3_per_atom": 17.24, "magnetic_order": "antiferromagnetic", "kind_of_order_is_decided_in_this_method": false, "net_moment_μB_per_formula_unit": 0.0, "formation_energy_with_spin_orbit_eV_per_atom": -2.214, "band_gap_with_spin_orbit_eV": 0.74, "dimensions_of_bonding": 3, "is_polar": false, "nearest_neighbours_Å": {"Pu–O": 1.92, "Tl–O": 2.58, "Rb–O": 3.04}, "neighbours": {"Rb1": "12 O (6 at 3.04 and 6 at 3.10 Å) [RbO₁₂ cuboctahedron]", "Rb2": "12 O (6 at 3.13, 3 at 3.21 and 3 at 3.24 Å) [distorted RbO₁₂ cuboctahedron]", "Tl": "6 O at 2.58 Å [TlO₆ octahedron, angles 85 to 95°]", "Pu": "6 O (3 at 1.92 and 3 at 2.13 Å) [PuO₆ octahedron, uneven bonds]", "O1": "2 Pu at 2.13 Å (180° apart) and 4 Rb (2 at 3.10 and 2 at 3.24 Å)", "O2": "1 Pu at 1.92 Å, 1 Tl at 2.58 Å and 4 Rb (1 at 3.04, 2 at 3.13 and 1 at 3.21 Å)"}, "shortest_distances_of_other_pairs_Å": {"Rb–Pu": 3.76, "Rb–Tl": 3.77}, "lowest_mixture_of_other_formulas": [{"formula": "Rb2PuO4", "space_group": "I4/mmm", "share_of_atoms": 0.467, "formation_energy_eV_per_atom": -2.46, "structure_is_from": "the Materials Project"}, {"formula": "Rb2Pu2O7", "space_group": "P-1", "share_of_atoms": 0.367, "formation_energy_eV_per_atom": -2.613, "structure_is_by_analogy": true}, {"formula": "Tl2O3", "space_group": "Ia-3", "share_of_atoms": 0.167, "formation_energy_eV_per_atom": -0.783, "structure_is_from": "the Materials Project"}], "energy_above_that_mixture_meV_per_atom": 87}, "notes_on_the_results": {"notes": ["Through its 6 O, Tl shares corners with 6 Pu. Through its 6 O, Pu shares corners with 3 Tl and 3 Pu (Pu–O–Pu 180°). That count leaves out Rb.", "The magnetic order is undecided, since a last start reached a state below the one that is given, and no other orders were tried there.", "Relaxed from the opposed order's symmetrised structure, with the net moment held at 4 μB in the primitive cell, the crystal reaches a state with parallel spins that lies 30 meV per Pu below the state that is given. That shifts atoms by up to 0.23 Å, and the gain includes any tilts or other moves that come with it.", "The band gap is direct, at A. r²SCAN puts the filled 5f levels of plutonium too high and the empty ones too low, so the real gap may be much wider than r²SCAN's, as it was by 1.5 to 2 eV in our tests of three dioxides.", "Spin–orbit coupling changes the gap by at most a third, and on average narrows the direct gaps by under a third of the least one, so the bands are taken not to be inverted by it."]}, "run_times": {"relaxation_and_ground_state": ["The learned potential PET-OMat, first guess at the structure, which DFT may not use (15 atoms): 17 s on 4 vCPUs (Intel Xeon).", "r²SCAN single point, 7 runs (15 atoms): from 13 s (4×4×4 k-mesh, light settings) to 2.1 min (144 k-points, spin-polarised) on 4 vCPUs (Intel Xeon), summing to 5.8 min.", "r²SCAN single point, 15 runs (spin-polarised): from 16 s to 2.3 min (both of those: 30 atoms, 32 k-points, light settings) on 16 vCPUs (Intel Xeon), summing to 11 min.", "r²SCAN relaxation, 5 runs (15 atoms, spin-polarised): from 25 s (100 k-points, 2 steps) to 90 s (100 k-points, 9 steps) on 16 vCPUs (Intel Xeon), summing to 4.6 min.", "r²SCAN single point with band energies, 3 runs (15 atoms, 144 k-points, spin-polarised): from 32 s to 39 s (both of those: bands at 11 k-points) on 16 vCPUs (Intel Xeon), summing to 1.8 min.", "r²SCAN single point with band energies (15 atoms, 4×4×4 k-mesh, bands at 10 k-points, spin-polarised): 2.1 min on 4 vCPUs (Intel Xeon).", "r²SCAN+SOC single point with band energies, 2 runs (15 atoms, 4×4×4 k-mesh): 71 s (bands at 10 k-points) and 4.3 min (with a search for the band edges over many further k-points) on 16 vCPUs (Intel Xeon).", "Together these used 6.6 vCPU-hours."]}}